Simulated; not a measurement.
{"formula": "BaZn2", "space_group": "C2/c", "property": "vacancy", "of": {"defect": "Ba vacancy", "charge": 0}, "method": {"name": "r²SCAN supercell, relaxed in a fixed cell", "program": "dft", "known_error": "In 25 pure metals the vacancy's energy was 0.3 eV from the measured one on average and up to 1.1 eV off; no alloy or metallic compound was checked, and of magnetic compounds only two oxides, whose O vacancies were 0.3 and 0.9 eV too high."}, "values": {"formation_energy_with_its_atom_put_in_its_element_eV": null, "element_as": null, "change_of_net_moment_muB": null}, "structure": {"cell": {"a": 9.519, "b": 7.549, "c": 5.049, "beta": 121.59}, "sites": [["Ba", "4e", 0, 0.1859, 0.25], ["Zn", "8f", 0.1665, 0.4046, 0.9159]], "relaxed_in": "r²SCAN", "starting_structure": "a calculated one from the Materials Project"}, "ground_state": {"method": "r²SCAN", "program": "dft", "energy_above_hull_meV_per_atom": 25, "magnetic_order": "none"}, "notes_on_the_results": {"notes": ["Its energy isn't settled. Of the 27 atoms over 5.4 Å away, it moves 4 by more than the 0.5 Å that is allowed. The largest such move is Zn's 0.59 Å, so the supercell may be too small for it, or the crystal unstable. In a supercell of 48 atoms that repeats every 11.1 Å, the calculation gave 1.31 eV for the vacancy, against bcc Ba (space group Im-3m). A lone vacancy's energy in this crystal may be very different, so nothing here counts as a value. A learned potential (PET-OMat) gave DFT its first guess.", "The remaining notes are on the crystal's structure and ground state.", "The crystal's structure is within 0.1 Å of space group Imma."]}, "run_times": {"this_property": ["The learned potential PET-OMat, relaxations of a supercell with a vacancy (47 atoms, 1 defect position): 31 s on 16 vCPUs (Intel Xeon).", "r²SCAN relaxation in a fixed cell, 3 runs (16 k-points): from 46 s (47 atoms, 5 steps) to 67 s (47 atoms, 8 steps) on 16 vCPUs (AMD EPYC), summing to 2.7 min.", "r²SCAN single point, 3 runs: from 26 s (47 atoms, 16 k-points) to 2.0 min (47 atoms, 120 k-points) on 16 vCPUs (AMD EPYC), summing to 2.9 min.", "r²SCAN single point (6 atoms, 128 k-points): 13 s on 4 vCPUs (AMD EPYC).", "Together these used 99 vCPU-minutes.", "Its runs, timed or not, include those on the perfect crystal, but not any shared ones behind its element's energy."]}}